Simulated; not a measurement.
{"material": "amorphous Zr₀.₇Y₀.₃O₁.₈₅ on 4H-SiC", "family": "amorphous insulators on GaN and silicon carbide", "design": {"channel": "4H-SiC", "host": "Zr", "guest": "Y", "share": 0.3, "nitrogen": 0}, "what": "one periodic stack of amorphous Zr₀.₇Y₀.₃O₁.₈₅ and 4H-SiC(0001), with two interfaces", "formula": "Y10Zr23C120H24O73Si120", "method": "Quenched from the melt with the learned potential PET-MAD, and partly relaxed in r²SCAN with the channel's inner planes held. The barriers use this stack's line-up, HSE06 edges for the channel, and dielectric-dependent PBE0 edges for the vibrating glass. The channel is two mirrored halves, whose backs are capped with hydrogen and face each other across a gap.", "check_against_measurements": {"summary": "Barriers for holes were compared with 18 photoemission values from three groups, mostly of simple oxides on GaN. A change of insulator within one group's values was 0.63 eV off, against 1.03 eV for predicting no change, but among the metal oxides alone it was hardly better than predicting no change. Barriers for electrons failed the same check (1.6 eV off, no better than no change), and oxynitrides, the interface's own dipole and the other properties are unchecked.", "properties": {"barrier for holes": {"bar": "missed, with an error in a change of 0.63 eV, where 0.5 was allowed and predicting no change gives 1.03", "least_change_taken_as_resolved": "0.65 eV"}}, "failed": {"barrier for electrons": "an error in a change of 1.63 eV, against a bar of 0.50 and 1.60 for predicting no change"}}, "caveats": ["The hybrid's gaps of these glasses can miss those of real films by about 2 eV either way. Silica's is 9.9 eV against a measured 8.9 (Afanas'ev and Stesmans, 2000), and MgO's barriers on GaN are 2.3 eV for holes and 0.1 for electrons, against a measured 1.2 and 2.8 (Supardan and colleagues, 2019)."], "caution": "Some of these results are doubtful; see the notes after them.", "quench_ps": 13.8, "barriers_ev": {"electrons": 0.404, "holes": 2.236}, "r2scan_gap_at_one_k_point_ev": 2.815, "largest_force_left_ev_angstrom": 0.048, "structure_from_learned_potential": {"lattice_angstrom": [[9.228, 5.328, 0.0], [-9.228, 5.328, 0.0], [0.0, 0.0, 44.191]], "sites_fractional": [["Si", 0.0058, 0.5109, 0.6206], ["Si", 0.1735, 0.839, 0.6173], ["Si", 0.002, 0.0003, 0.6207], ["Si", 0.1676, 0.3367, 0.6208], ["Si", 0.3358, 0.6734, 0.621], ["Si", 0.3349, 0.1679, 0.6211], ["Si", 0.5011, 0.503, 0.6228], ["Si", 0.6705, 0.8384, 0.6218], ["Si", 0.5053, 0.0065, 0.6187], ["Si", 0.6712, 0.3331, 0.6201], ["Si", 0.8323, 0.6668, 0.6199], ["Si", 0.8385, 0.1686, 0.6203], ["C", 0.1717, 0.6719, 0.6048], ["C", 0.3386, 0.0061, 0.6049], ["C", 0.1688, 0.1679, 0.6066], ["C", 0.3365, 0.504, 0.6072], ["C", 0.5048, 0.8382, 0.6065], ["C", 0.5026, 0.336, 0.6078], ["C", 0.6664, 0.6691, 0.6072], ["C", 0.8364, 0.0015, 0.6062], ["C", 0.6725, 0.1698, 0.6053], ["C", 0.834, 0.5017, 0.606], ["C", 0.001, 0.8332, 0.606], ["C", 0.0017, 0.3389, 0.6069], ["Si", 0.1676, 0.667, 0.5628], ["Si", 0.3343, 0.0014, 0.5626], ["Si", 0.167, 0.1667, 0.5636], ["Si", 0.3342, 0.5008, 0.564], ["Si", 0.501, 0.8339, 0.5635], ["Si", 0.5001, 0.334, 0.564], ["Si", 0.666, 0.6669, 0.5638], ["Si", 0.8336, 0.0001, 0.5634], ["Si", 0.668, 0.1673, 0.5629], ["Si", 0.8333, 0.5001, 0.5632], ["Si", 0.9996, 0.8331, 0.5631], ["Si", 0.0002, 0.3344, 0.5637], ["C", 0.1667, 0.5, 0.549], ["C", 0.3333, 0.8333, 0.549], ["C", 0.1667, 1.0, 0.549], ["C", 0.3333, 0.3333, 0.549], ["C", 0.5, 0.6667, 0.549], ["C", 0.5, 0.1667, 0.549], ["C", 0.6667, 0.5, 0.549], ["C", 0.8333, 0.8333, 0.549], ["C", 0.6667, 1.0, 0.549], ["C", 0.8333, 0.3333, 0.549], ["C", 0.0, 0.6667, 0.549], ["C", 0.0, 0.1667, 0.549], ["Si", 0.1667, 0.5, 0.5062], ["Si", 0.3333, 0.8333, 0.5062], ["Si", 0.1667, 1.0, 0.5062], ["Si", 0.3333, 0.3333, 0.5062], ["Si", 0.5, 0.6667, 0.5062], ["Si", 0.5, 0.1667, 0.5062], ["Si", 0.6667, 0.5, 0.5062], ["Si", 0.8333, 0.8333, 0.5062], ["Si", 0.6667, 1.0, 0.5062], ["Si", 0.8333, 0.3333, 0.5062], ["Si", 0.0, 0.6667, 0.5062], ["Si", 0.0, 0.1667, 0.5062], ["C", 0.1667, 0.6667, 0.4919], ["C", 0.3333, 0.0, 0.4919], ["C", 0.1667, 0.1667, 0.4919], ["C", 0.3333, 0.5, 0.4919], ["C", 0.5, 0.8333, 0.4919], ["C", 0.5, 0.3333, 0.4919], ["C", 0.6667, 0.6667, 0.4919], ["C", 0.8333, 0.0, 0.4919], ["C", 0.6667, 0.1667, 0.4919], ["C", 0.8333, 0.5, 0.4919], ["C", 0.0, 0.8333, 0.4919], ["C", 0.0, 0.3333, 0.4919], ["Si", 0.1667, 0.6667, 0.4492], ["Si", 0.3333, 0.0, 0.4492], ["Si", 0.1667, 0.1667, 0.4492], ["Si", 0.3333, 0.5, 0.4492], ["Si", 0.5, 0.8333, 0.4492], ["Si", 0.5, 0.3333, 0.4492], ["Si", 0.6667, 0.6667, 0.4492], ["Si", 0.8333, 0.0, 0.4492], ["Si", 0.6667, 0.1667, 0.4492], ["Si", 0.8333, 0.5, 0.4492], ["Si", 0.0, 0.8333, 0.4492], ["Si", 0.0, 0.3333, 0.4492], ["C", 1.0, 0.5, 0.4351], ["C", 0.1667, 0.8333, 0.4351], ["C", 0.0, 0.0, 0.4351], ["C", 0.1667, 0.3333, 0.4351], ["C", 0.3333, 0.6667, 0.4351], ["C", 0.3333, 0.1667, 0.4351], ["C", 0.5, 0.5, 0.4351], ["C", 0.6667, 0.8333, 0.4351], ["C", 0.5, 1.0, 0.4351], ["C", 0.6667, 0.3333, 0.4351], ["C", 0.8333, 0.6667, 0.4351], ["C", 0.8333, 0.1667, 0.4351], ["Si", 1.0, 0.5, 0.3922], ["Si", 0.1667, 0.8333, 0.3922], ["Si", 0.0, 0.0, 0.3922], ["Si", 0.1667, 0.3333, 0.3922], ["Si", 0.3333, 0.6667, 0.3922], ["Si", 0.3333, 0.1667, 0.3922], ["Si", 0.5, 0.5, 0.3922], ["Si", 0.6667, 0.8333, 0.3922], ["Si", 0.5, 1.0, 0.3922], ["Si", 0.6667, 0.3333, 0.3922], ["Si", 0.8333, 0.6667, 0.3922], ["Si", 0.8333, 0.1667, 0.3922], ["C", 0.1667, 0.6667, 0.378], ["C", 0.3333, 0.0, 0.378], ["C", 0.1667, 0.1667, 0.378], ["C", 0.3333, 0.5, 0.378], ["C", 0.5, 0.8333, 0.378], ["C", 0.5, 0.3333, 0.378], ["C", 0.6667, 0.6667, 0.378], ["C", 0.8333, 0.0, 0.378], ["C", 0.6667, 0.1667, 0.378], ["C", 0.8333, 0.5, 0.378], ["C", 0.0, 0.8333, 0.378], ["C", 0.0, 0.3333, 0.378], ["H", 0.1667, 0.6667, 0.3537], ["H", 0.3333, 0.0, 0.3537], ["H", 0.1667, 0.1667, 0.3537], ["H", 0.3333, 0.5, 0.3537], ["H", 0.5, 0.8333, 0.3537], ["H", 0.5, 0.3333, 0.3537], ["H", 0.6667, 0.6667, 0.3537], ["H", 0.8333, 0.0, 0.3537], ["H", 0.6667, 0.1667, 0.3537], ["H", 0.8333, 0.5, 0.3537], ["H", 0.0, 0.8333, 0.3537], ["H", 0.0, 0.3333, 0.3537], ["Si", 0.9959, 0.5002, 0.9984], ["Si", 0.1729, 0.8376, 0.9989], ["Si", 0.0026, 0.0059, 0.9998], ["Si", 0.1666, 0.3372, 0.9992], ["Si", 0.3292, 0.6659, 0.0005], ["Si", 0.336, 0.1687, 0.0017], ["Si", 0.4988, 0.5024, 0.0008], ["Si", 0.6671, 0.836, 0.0001], ["Si", 0.5004, 0.0006, 0.9995], ["Si", 0.6648, 0.3351, 0.0004], ["Si", 0.8274, 0.6683, 0.9984], ["Si", 0.8316, 0.1697, 0.0001], ["C", 0.1631, 0.6668, 0.0138], ["C", 0.3351, 0.0011, 0.0146], ["C", 0.1676, 0.1708, 0.0142], ["C", 0.3311, 0.5007, 0.0143], ["C", 0.4989, 0.8331, 0.0138], ["C", 0.5006, 0.3367, 0.0148], ["C", 0.6658, 0.6697, 0.0145], ["C", 0.8339, 0.0031, 0.0138], ["C", 0.6655, 0.1678, 0.0142], ["C", 0.8322, 0.5035, 0.0135], ["C", 0.0009, 0.8355, 0.0119], ["C", 0.9995, 0.3357, 0.0133], ["Si", 0.1656, 0.6666, 0.0566], ["Si", 0.3336, 0.9997, 0.0571], ["Si", 0.1665, 0.1676, 0.057], ["Si", 0.3326, 0.4998, 0.057], ["Si", 0.4998, 0.8332, 0.0568], ["Si", 0.5004, 0.3341, 0.0573], ["Si", 0.6668, 0.6672, 0.057], ["Si", 0.8335, 0.0006, 0.0568], ["Si", 0.6664, 0.1667, 0.0569], ["Si", 0.8335, 0.501, 0.0565], ["Si", 0.0002, 0.8334, 0.0561], ["Si", 0.0001, 0.334, 0.0566], ["C", 0.1667, 0.5, 0.0711], ["C", 0.3333, 0.8333, 0.0711], ["C", 0.1667, 1.0, 0.0711], ["C", 0.3333, 0.3333, 0.0711], ["C", 0.5, 0.6667, 0.0711], ["C", 0.5, 0.1667, 0.0711], ["C", 0.6667, 0.5, 0.0711], ["C", 0.8333, 0.8333, 0.0711], ["C", 0.6667, 1.0, 0.0711], ["C", 0.8333, 0.3333, 0.0711], ["C", 0.0, 0.6667, 0.0711], ["C", 0.0, 0.1667, 0.0711], ["Si", 0.1667, 0.5, 0.114], ["Si", 0.3333, 0.8333, 0.114], ["Si", 0.1667, 1.0, 0.114], ["Si", 0.3333, 0.3333, 0.114], ["Si", 0.5, 0.6667, 0.114], ["Si", 0.5, 0.1667, 0.114], ["Si", 0.6667, 0.5, 0.114], ["Si", 0.8333, 0.8333, 0.114], ["Si", 0.6667, 1.0, 0.114], ["Si", 0.8333, 0.3333, 0.114], ["Si", 0.0, 0.6667, 0.114], ["Si", 0.0, 0.1667, 0.114], ["C", 0.1667, 0.6667, 0.1282], ["C", 0.3333, 0.0, 0.1282], ["C", 0.1667, 0.1667, 0.1282], ["C", 0.3333, 0.5, 0.1282], ["C", 0.5, 0.8333, 0.1282], ["C", 0.5, 0.3333, 0.1282], ["C", 0.6667, 0.6667, 0.1282], ["C", 0.8333, 0.0, 0.1282], ["C", 0.6667, 0.1667, 0.1282], ["C", 0.8333, 0.5, 0.1282], ["C", 0.0, 0.8333, 0.1282], ["C", 0.0, 0.3333, 0.1282], ["Si", 0.1667, 0.6667, 0.1709], ["Si", 0.3333, 0.0, 0.1709], ["Si", 0.1667, 0.1667, 0.1709], ["Si", 0.3333, 0.5, 0.1709], ["Si", 0.5, 0.8333, 0.1709], ["Si", 0.5, 0.3333, 0.1709], ["Si", 0.6667, 0.6667, 0.1709], ["Si", 0.8333, 0.0, 0.1709], ["Si", 0.6667, 0.1667, 0.1709], ["Si", 0.8333, 0.5, 0.1709], ["Si", 0.0, 0.8333, 0.1709], ["Si", 0.0, 0.3333, 0.1709], ["C", 1.0, 0.5, 0.1851], ["C", 0.1667, 0.8333, 0.1851], ["C", 0.0, 0.0, 0.1851], ["C", 0.1667, 0.3333, 0.1851], ["C", 0.3333, 0.6667, 0.1851], ["C", 0.3333, 0.1667, 0.1851], ["C", 0.5, 0.5, 0.1851], ["C", 0.6667, 0.8333, 0.1851], ["C", 0.5, 1.0, 0.1851], ["C", 0.6667, 0.3333, 0.1851], ["C", 0.8333, 0.6667, 0.1851], ["C", 0.8333, 0.1667, 0.1851], ["Si", 1.0, 0.5, 0.2279], ["Si", 0.1667, 0.8333, 0.2279], ["Si", 0.0, 0.0, 0.2279], ["Si", 0.1667, 0.3333, 0.2279], ["Si", 0.3333, 0.6667, 0.2279], ["Si", 0.3333, 0.1667, 0.2279], ["Si", 0.5, 0.5, 0.2279], ["Si", 0.6667, 0.8333, 0.2279], ["Si", 0.5, 1.0, 0.2279], ["Si", 0.6667, 0.3333, 0.2279], ["Si", 0.8333, 0.6667, 0.2279], ["Si", 0.8333, 0.1667, 0.2279], ["C", 0.1667, 0.6667, 0.2422], ["C", 0.3333, 0.0, 0.2422], ["C", 0.1667, 0.1667, 0.2422], ["C", 0.3333, 0.5, 0.2422], ["C", 0.5, 0.8333, 0.2422], ["C", 0.5, 0.3333, 0.2422], ["C", 0.6667, 0.6667, 0.2422], ["C", 0.8333, 0.0, 0.2422], ["C", 0.6667, 0.1667, 0.2422], ["C", 0.8333, 0.5, 0.2422], ["C", 0.0, 0.8333, 0.2422], ["C", 0.0, 0.3333, 0.2422], ["H", 0.1667, 0.6667, 0.2664], ["H", 0.3333, 0.0, 0.2664], ["H", 0.1667, 0.1667, 0.2664], ["H", 0.3333, 0.5, 0.2664], ["H", 0.5, 0.8333, 0.2664], ["H", 0.5, 0.3333, 0.2664], ["H", 0.6667, 0.6667, 0.2664], ["H", 0.8333, 0.0, 0.2664], ["H", 0.6667, 0.1667, 0.2664], ["H", 0.8333, 0.5, 0.2664], ["H", 0.0, 0.8333, 0.2664], ["H", 0.0, 0.3333, 0.2664], ["O", 0.8932, 0.5365, 0.7073], ["Zr", 0.8606, 0.2936, 0.8099], ["Zr", 0.6203, 0.113, 0.8722], ["O", 0.666, 0.3311, 0.9636], ["Zr", 0.2606, 0.3141, 0.8102], ["O", 0.676, 0.8409, 0.6596], ["O", 0.783, 0.0967, 0.781], ["O", 0.7211, 0.3357, 0.7855], ["O", 0.4, 0.7418, 0.7394], ["Zr", 0.0064, 0.5327, 0.8682], ["O", 0.4804, 0.1371, 0.8447], ["O", 0.4847, 0.9438, 0.8954], ["O", 0.5083, 0.5053, 0.6609], ["O", 0.8532, 0.3326, 0.8556], ["Zr", 0.471, 0.6825, 0.8211], ["Zr", 0.7795, 0.3134, 0.931], ["O", 0.8317, 0.7574, 0.8093], ["Zr", 0.0151, 0.7081, 0.6825], ["O", 0.0333, 0.1096, 0.9071], ["O", 0.6458, 0.4938, 0.7416], ["O", 0.1647, 0.3323, 0.6568], ["Y", 0.232, 0.5184, 0.7516], ["O", 0.0325, 0.2549, 0.8157], ["Zr", 0.3583, 0.9822, 0.8125], ["O", 0.1771, 0.2836, 0.7633], ["O", 0.6775, 0.3224, 0.6579], ["O", 0.6797, 0.8438, 0.9624], ["O", 0.3964, 0.8192, 0.8237], ["O", 0.9151, 0.8136, 0.713], ["Y", 0.982, 0.202, 0.867], ["O", 0.8891, 0.4954, 0.9063], ["Zr", 0.1328, 0.0001, 0.872], ["O", 0.9933, 0.9876, 0.6576], ["O", 0.3337, 0.4735, 0.7144], ["O", 0.6732, 0.2878, 0.7191], ["O", 0.3152, 0.6598, 0.9635], ["Y", 0.7567, 0.722, 0.7574], ["O", 0.7528, 0.8431, 0.9071], ["O", 0.0182, 0.5354, 0.8181], ["O", 0.9382, 0.9707, 0.851], ["O", 0.6201, 0.2642, 0.8994], ["Zr", 0.8057, 0.948, 0.8127], ["Y", 0.2445, 0.2664, 0.6923], ["O", 0.4402, 0.679, 0.9159], ["Zr", 0.845, 0.0188, 0.9334], ["O", 0.0109, 0.0277, 0.9622], ["Zr", 0.2387, 0.508, 0.9248], ["Zr", 0.2178, 0.1919, 0.9348], ["O", 0.0406, 0.105, 0.7155], ["O", 0.1812, 0.8368, 0.712], ["O", 0.295, 0.1155, 0.9016], ["O", 0.1853, 0.6802, 0.9094], ["Zr", 0.6085, 0.6546, 0.9312], ["O", 0.3416, 0.6911, 0.6573], ["Zr", 0.8406, 0.4574, 0.7491], ["Y", 0.6708, 0.4765, 0.6898], ["O", 0.1717, 0.3435, 0.9609], ["Zr", 0.6867, 0.1581, 0.6871], ["O", 0.9792, 0.3787, 0.7578], ["Y", 0.1163, 0.9559, 0.7443], ["Y", 0.5041, 0.2419, 0.758], ["O", 0.828, 0.6615, 0.6578], ["Zr", 0.8505, 0.9475, 0.6923], ["Zr", 0.3407, 0.9951, 0.6872], ["O", 0.2125, 0.2069, 0.8519], ["O", 0.4868, 0.0326, 0.7735], ["O", 0.8128, 0.67, 0.961], ["O", 0.7552, 0.0872, 0.8383], ["O", 0.0167, 0.5513, 0.6562], ["O", 0.6408, 0.5667, 0.8931], ["O", 0.7897, 0.0893, 0.7185], ["O", 0.187, 0.8558, 0.6546], ["Zr", 0.965, 0.1673, 0.7531], ["O", 0.5004, 0.5132, 0.9641], ["O", 0.9364, 0.9743, 0.7714], ["O", 0.4968, 0.9873, 0.9627], ["O", 0.3345, 0.1588, 0.6591], ["O", 0.1756, 0.8809, 0.785], ["O", 0.1704, 0.8833, 0.8416], ["O", 0.5101, 0.9948, 0.7101], ["O", 0.9898, 0.8284, 0.897], ["Zr", 0.0032, 0.7223, 0.8104], ["O", 0.1092, 0.4241, 0.8869], ["O", 0.8306, 0.154, 0.6576], ["O", 0.3483, 0.1943, 0.7943], ["O", 0.4355, 0.4717, 0.8376], ["O", 0.7996, 0.1492, 0.9047], ["O", 0.3306, 0.3836, 0.9117], ["O", 0.3301, 0.1304, 0.7204], ["O", 0.6166, 0.8003, 0.7858], ["O", 0.3368, 0.1687, 0.9652], ["O", 0.191, 0.8394, 0.9615], ["Y", 0.001, 0.6948, 0.934], ["O", 0.6691, 0.8116, 0.7218], ["Zr", 0.3753, 0.8384, 0.9312], ["Zr", 0.7962, 0.7449, 0.869], ["Zr", 0.5744, 0.9271, 0.7493], ["O", 0.6553, 0.7904, 0.8452], ["O", 0.9026, 0.6416, 0.8534], ["O", 0.9303, 0.658, 0.7657], ["O", 0.983, 0.4913, 0.9609], ["Y", 0.4692, 0.6791, 0.6918], ["Y", 0.4545, 0.3345, 0.8758], ["O", 0.3173, 0.5259, 0.7945], ["O", 0.8266, 0.1707, 0.9624], ["O", 0.5101, 0.0277, 0.6559]]}, "structure_after_r2scan": {"lattice_angstrom": [[9.228, 5.328, 0.0], [-9.228, 5.328, 0.0], [0.0, 0.0, 44.191]], "sites_fractional": [["Si", 0.0043, 0.5065, 0.6202], ["Si", 0.1705, 0.8356, 0.6173], ["Si", 0.0, 0.9985, 0.6207], ["Si", 0.1668, 0.3346, 0.6209], ["Si", 0.334, 0.6702, 0.6208], ["Si", 0.3335, 0.1647, 0.621], ["Si", 0.5006, 0.5004, 0.6223], ["Si", 0.6686, 0.8352, 0.6214], ["Si", 0.5029, 0.0028, 0.6184], ["Si", 0.6696, 0.3299, 0.6201], ["Si", 0.8314, 0.6642, 0.6199], ["Si", 0.8367, 0.1663, 0.6201], ["C", 0.1698, 0.669, 0.6048], ["C", 0.3362, 0.0026, 0.605], ["C", 0.1675, 0.166, 0.6068], ["C", 0.3355, 0.5018, 0.6071], ["C", 0.503, 0.8353, 0.6064], ["C", 0.5015, 0.3332, 0.6077], ["C", 0.6661, 0.667, 0.607], ["C", 0.8348, 0.9995, 0.6062], ["C", 0.6704, 0.1669, 0.6052], ["C", 0.833, 0.499, 0.6061], ["C", 0.9995, 0.8317, 0.606], ["C", 0.0009, 0.336, 0.6067], ["Si", 0.1673, 0.6666, 0.5628], ["Si", 0.3339, 0.0007, 0.5626], ["Si", 0.1668, 0.1664, 0.5637], ["Si", 0.334, 0.5004, 0.5639], ["Si", 0.5007, 0.8335, 0.5634], ["Si", 0.4999, 0.3334, 0.5639], ["Si", 0.6661, 0.6666, 0.5637], ["Si", 0.8334, 0.9997, 0.5634], ["Si", 0.6676, 0.1669, 0.5629], ["Si", 0.8331, 0.4996, 0.5633], ["Si", 0.9993, 0.8328, 0.5631], ["Si", 0.0, 0.3339, 0.5636], ["C", 0.1667, 0.5, 0.549], ["C", 0.3333, 0.8333, 0.549], ["C", 0.1667, 1.0, 0.549], ["C", 0.3333, 0.3333, 0.549], ["C", 0.5, 0.6667, 0.549], ["C", 0.5, 0.1667, 0.549], ["C", 0.6667, 0.5, 0.549], ["C", 0.8333, 0.8333, 0.549], ["C", 0.6667, 1.0, 0.549], ["C", 0.8333, 0.3333, 0.549], ["C", 0.0, 0.6667, 0.549], ["C", 0.0, 0.1667, 0.549], ["Si", 0.1667, 0.5, 0.5062], ["Si", 0.3333, 0.8333, 0.5062], ["Si", 0.1667, 1.0, 0.5062], ["Si", 0.3333, 0.3333, 0.5062], ["Si", 0.5, 0.6667, 0.5062], ["Si", 0.5, 0.1667, 0.5062], ["Si", 0.6667, 0.5, 0.5062], ["Si", 0.8333, 0.8333, 0.5062], ["Si", 0.6667, 1.0, 0.5062], ["Si", 0.8333, 0.3333, 0.5062], ["Si", 0.0, 0.6667, 0.5062], ["Si", 0.0, 0.1667, 0.5062], ["C", 0.1667, 0.6667, 0.4919], ["C", 0.3333, 0.0, 0.4919], ["C", 0.1667, 0.1667, 0.4919], ["C", 0.3333, 0.5, 0.4919], ["C", 0.5, 0.8333, 0.4919], ["C", 0.5, 0.3333, 0.4919], ["C", 0.6667, 0.6667, 0.4919], ["C", 0.8333, 0.0, 0.4919], ["C", 0.6667, 0.1667, 0.4919], ["C", 0.8333, 0.5, 0.4919], ["C", 0.0, 0.8333, 0.4919], ["C", 0.0, 0.3333, 0.4919], ["Si", 0.1667, 0.6667, 0.4492], ["Si", 0.3333, 0.0, 0.4492], ["Si", 0.1667, 0.1667, 0.4492], ["Si", 0.3333, 0.5, 0.4492], ["Si", 0.5, 0.8333, 0.4492], ["Si", 0.5, 0.3333, 0.4492], ["Si", 0.6667, 0.6667, 0.4492], ["Si", 0.8333, 0.0, 0.4492], ["Si", 0.6667, 0.1667, 0.4492], ["Si", 0.8333, 0.5, 0.4492], ["Si", 0.0, 0.8333, 0.4492], ["Si", 0.0, 0.3333, 0.4492], ["C", 1.0, 0.5, 0.4351], ["C", 0.1667, 0.8333, 0.4351], ["C", 0.0, 0.0, 0.4351], ["C", 0.1667, 0.3333, 0.4351], ["C", 0.3333, 0.6667, 0.4351], ["C", 0.3333, 0.1667, 0.4351], ["C", 0.5, 0.5, 0.4351], ["C", 0.6667, 0.8333, 0.4351], ["C", 0.5, 1.0, 0.4351], ["C", 0.6667, 0.3333, 0.4351], ["C", 0.8333, 0.6667, 0.4351], ["C", 0.8333, 0.1667, 0.4351], ["Si", 1.0, 0.5, 0.3922], ["Si", 0.1667, 0.8333, 0.3922], ["Si", 0.0, 0.0, 0.3922], ["Si", 0.1667, 0.3333, 0.3922], ["Si", 0.3333, 0.6667, 0.3922], ["Si", 0.3333, 0.1667, 0.3922], ["Si", 0.5, 0.5, 0.3922], ["Si", 0.6667, 0.8333, 0.3922], ["Si", 0.5, 1.0, 0.3922], ["Si", 0.6667, 0.3333, 0.3922], ["Si", 0.8333, 0.6667, 0.3922], ["Si", 0.8333, 0.1667, 0.3922], ["C", 0.1667, 0.6667, 0.378], ["C", 0.3333, 0.0, 0.378], ["C", 0.1667, 0.1667, 0.378], ["C", 0.3333, 0.5, 0.378], ["C", 0.5, 0.8333, 0.378], ["C", 0.5, 0.3333, 0.378], ["C", 0.6667, 0.6667, 0.378], ["C", 0.8333, 0.0, 0.378], ["C", 0.6667, 0.1667, 0.378], ["C", 0.8333, 0.5, 0.378], ["C", 0.0, 0.8333, 0.378], ["C", 0.0, 0.3333, 0.378], ["H", 0.1667, 0.6667, 0.3537], ["H", 0.3333, 0.0, 0.3537], ["H", 0.1667, 0.1667, 0.3537], ["H", 0.3333, 0.5, 0.3537], ["H", 0.5, 0.8333, 0.3537], ["H", 0.5, 0.3333, 0.3537], ["H", 0.6667, 0.6667, 0.3537], ["H", 0.8333, 0.0, 0.3537], ["H", 0.6667, 0.1667, 0.3537], ["H", 0.8333, 0.5, 0.3537], ["H", 0.0, 0.8333, 0.3537], ["H", 0.0, 0.3333, 0.3537], ["Si", 0.9945, 0.4966, 0.9986], ["Si", 0.1709, 0.8345, 0.9989], ["Si", 0.001, 0.0028, 1.0], ["Si", 0.1654, 0.3342, 0.9993], ["Si", 0.3279, 0.663, 0.0007], ["Si", 0.3344, 0.1661, 0.0016], ["Si", 0.4974, 0.4994, 0.0009], ["Si", 0.6651, 0.8327, 0.0002], ["Si", 0.4984, 0.9978, 0.9995], ["Si", 0.6636, 0.3323, 0.0004], ["Si", 0.8261, 0.6653, 0.9985], ["Si", 0.8303, 0.1666, 0.0002], ["C", 0.1621, 0.6644, 0.0138], ["C", 0.3335, 0.999, 0.0145], ["C", 0.1663, 0.1681, 0.0142], ["C", 0.3301, 0.4982, 0.0143], ["C", 0.4976, 0.8308, 0.0139], ["C", 0.4993, 0.3339, 0.0147], ["C", 0.6644, 0.667, 0.0145], ["C", 0.8324, 0.0002, 0.0138], ["C", 0.6643, 0.1652, 0.0141], ["C", 0.8308, 0.5007, 0.0135], ["C", 0.9996, 0.833, 0.012], ["C", 0.9983, 0.3326, 0.0134], ["Si", 0.1653, 0.6661, 0.0566], ["Si", 0.3334, 0.9993, 0.057], ["Si", 0.1664, 0.1672, 0.0569], ["Si", 0.3324, 0.4994, 0.057], ["Si", 0.4995, 0.8327, 0.0568], ["Si", 0.5002, 0.3336, 0.0572], ["Si", 0.6665, 0.6667, 0.057], ["Si", 0.8331, 0.0, 0.0568], ["Si", 0.666, 0.1662, 0.0568], ["Si", 0.8331, 0.5005, 0.0565], ["Si", 0.0, 0.8329, 0.0561], ["Si", 0.9999, 0.3334, 0.0566], ["C", 0.1667, 0.5, 0.0711], ["C", 0.3333, 0.8333, 0.0711], ["C", 0.1667, 1.0, 0.0711], ["C", 0.3333, 0.3333, 0.0711], ["C", 0.5, 0.6667, 0.0711], ["C", 0.5, 0.1667, 0.0711], ["C", 0.6667, 0.5, 0.0711], ["C", 0.8333, 0.8333, 0.0711], ["C", 0.6667, 1.0, 0.0711], ["C", 0.8333, 0.3333, 0.0711], ["C", 0.0, 0.6667, 0.0711], ["C", 0.0, 0.1667, 0.0711], ["Si", 0.1667, 0.5, 0.114], ["Si", 0.3333, 0.8333, 0.114], ["Si", 0.1667, 1.0, 0.114], ["Si", 0.3333, 0.3333, 0.114], ["Si", 0.5, 0.6667, 0.114], ["Si", 0.5, 0.1667, 0.114], ["Si", 0.6667, 0.5, 0.114], ["Si", 0.8333, 0.8333, 0.114], ["Si", 0.6667, 1.0, 0.114], ["Si", 0.8333, 0.3333, 0.114], ["Si", 0.0, 0.6667, 0.114], ["Si", 0.0, 0.1667, 0.114], ["C", 0.1667, 0.6667, 0.1282], ["C", 0.3333, 0.0, 0.1282], ["C", 0.1667, 0.1667, 0.1282], ["C", 0.3333, 0.5, 0.1282], ["C", 0.5, 0.8333, 0.1282], ["C", 0.5, 0.3333, 0.1282], ["C", 0.6667, 0.6667, 0.1282], ["C", 0.8333, 0.0, 0.1282], ["C", 0.6667, 0.1667, 0.1282], ["C", 0.8333, 0.5, 0.1282], ["C", 0.0, 0.8333, 0.1282], ["C", 0.0, 0.3333, 0.1282], ["Si", 0.1667, 0.6667, 0.1709], ["Si", 0.3333, 0.0, 0.1709], ["Si", 0.1667, 0.1667, 0.1709], ["Si", 0.3333, 0.5, 0.1709], ["Si", 0.5, 0.8333, 0.1709], ["Si", 0.5, 0.3333, 0.1709], ["Si", 0.6667, 0.6667, 0.1709], ["Si", 0.8333, 0.0, 0.1709], ["Si", 0.6667, 0.1667, 0.1709], ["Si", 0.8333, 0.5, 0.1709], ["Si", 0.0, 0.8333, 0.1709], ["Si", 0.0, 0.3333, 0.1709], ["C", 1.0, 0.5, 0.1851], ["C", 0.1667, 0.8333, 0.1851], ["C", 0.0, 0.0, 0.1851], ["C", 0.1667, 0.3333, 0.1851], ["C", 0.3333, 0.6667, 0.1851], ["C", 0.3333, 0.1667, 0.1851], ["C", 0.5, 0.5, 0.1851], ["C", 0.6667, 0.8333, 0.1851], ["C", 0.5, 1.0, 0.1851], ["C", 0.6667, 0.3333, 0.1851], ["C", 0.8333, 0.6667, 0.1851], ["C", 0.8333, 0.1667, 0.1851], ["Si", 1.0, 0.5, 0.2279], ["Si", 0.1667, 0.8333, 0.2279], ["Si", 0.0, 0.0, 0.2279], ["Si", 0.1667, 0.3333, 0.2279], ["Si", 0.3333, 0.6667, 0.2279], ["Si", 0.3333, 0.1667, 0.2279], ["Si", 0.5, 0.5, 0.2279], ["Si", 0.6667, 0.8333, 0.2279], ["Si", 0.5, 1.0, 0.2279], ["Si", 0.6667, 0.3333, 0.2279], ["Si", 0.8333, 0.6667, 0.2279], ["Si", 0.8333, 0.1667, 0.2279], ["C", 0.1667, 0.6667, 0.2422], ["C", 0.3333, 0.0, 0.2422], ["C", 0.1667, 0.1667, 0.2422], ["C", 0.3333, 0.5, 0.2422], ["C", 0.5, 0.8333, 0.2422], ["C", 0.5, 0.3333, 0.2422], ["C", 0.6667, 0.6667, 0.2422], ["C", 0.8333, 0.0, 0.2422], ["C", 0.6667, 0.1667, 0.2422], ["C", 0.8333, 0.5, 0.2422], ["C", 0.0, 0.8333, 0.2422], ["C", 0.0, 0.3333, 0.2422], ["H", 0.1667, 0.6667, 0.2664], ["H", 0.3333, 0.0, 0.2664], ["H", 0.1667, 0.1667, 0.2664], ["H", 0.3333, 0.5, 0.2664], ["H", 0.5, 0.8333, 0.2664], ["H", 0.5, 0.3333, 0.2664], ["H", 0.6667, 0.6667, 0.2664], ["H", 0.8333, 0.0, 0.2664], ["H", 0.6667, 0.1667, 0.2664], ["H", 0.8333, 0.5, 0.2664], ["H", 0.0, 0.8333, 0.2664], ["H", 0.0, 0.3333, 0.2664], ["O", 0.8832, 0.5212, 0.707], ["Zr", 0.8531, 0.277, 0.8098], ["Zr", 0.6162, 0.1004, 0.8721], ["O", 0.6644, 0.3279, 0.9636], ["Zr", 0.2535, 0.2958, 0.8097], ["O", 0.6717, 0.835, 0.6593], ["O", 0.7762, 0.0811, 0.781], ["O", 0.7137, 0.3168, 0.7851], ["O", 0.3913, 0.7215, 0.7384], ["Zr", 0.9956, 0.5155, 0.8681], ["O", 0.4727, 0.1152, 0.8444], ["O", 0.4836, 0.933, 0.896], ["O", 0.5086, 0.5019, 0.6603], ["O", 0.8438, 0.3157, 0.8556], ["Zr", 0.4631, 0.6623, 0.8209], ["Zr", 0.7734, 0.3016, 0.9314], ["O", 0.8241, 0.7409, 0.8084], ["Zr", 0.0104, 0.6922, 0.6825], ["O", 0.0263, 0.0948, 0.9068], ["O", 0.6385, 0.4757, 0.7417], ["O", 0.164, 0.3309, 0.657], ["Y", 0.2269, 0.4968, 0.7505], ["O", 0.0274, 0.2423, 0.8158], ["Zr", 0.3502, 0.9603, 0.8124], ["O", 0.1659, 0.2615, 0.7631], ["O", 0.6736, 0.3153, 0.6578], ["O", 0.6761, 0.8376, 0.9624], ["O", 0.3814, 0.7933, 0.8233], ["O", 0.909, 0.7972, 0.7132], ["Y", 0.9779, 0.1889, 0.8669], ["O", 0.8829, 0.483, 0.9064], ["Zr", 0.1273, 0.9861, 0.8718], ["O", 0.991, 0.9879, 0.6577], ["O", 0.3289, 0.4533, 0.7136], ["O", 0.6648, 0.2708, 0.7189], ["O", 0.3144, 0.6548, 0.9636], ["Y", 0.7485, 0.7042, 0.7575], ["O", 0.7515, 0.8324, 0.9071], ["O", 0.0082, 0.5178, 0.8181], ["O", 0.9321, 0.9554, 0.8505], ["O", 0.6152, 0.2514, 0.8993], ["Zr", 0.7979, 0.9313, 0.8124], ["Y", 0.2304, 0.2458, 0.6912], ["O", 0.4366, 0.6679, 0.9164], ["Zr", 0.8397, 0.009, 0.9336], ["O", 0.0074, 0.0224, 0.9623], ["Zr", 0.2345, 0.4998, 0.9249], ["Zr", 0.2101, 0.1801, 0.935], ["O", 0.0308, 0.087, 0.7155], ["O", 0.1762, 0.8215, 0.7118], ["O", 0.2868, 0.1014, 0.9019], ["O", 0.1828, 0.6699, 0.9105], ["Zr", 0.6061, 0.6465, 0.9316], ["O", 0.3373, 0.6853, 0.6572], ["Zr", 0.8323, 0.4397, 0.7487], ["Y", 0.6628, 0.4644, 0.6896], ["O", 0.1693, 0.3373, 0.961], ["Zr", 0.6809, 0.1447, 0.6864], ["O", 0.9725, 0.362, 0.7569], ["Y", 0.1096, 0.9396, 0.7443], ["Y", 0.4966, 0.2239, 0.7579], ["O", 0.8274, 0.6568, 0.6578], ["Zr", 0.8429, 0.9282, 0.6922], ["Zr", 0.3344, 0.9816, 0.6869], ["O", 0.2054, 0.1921, 0.8519], ["O", 0.4777, 0.012, 0.7732], ["O", 0.8119, 0.6657, 0.9612], ["O", 0.7493, 0.0713, 0.8383], ["O", 0.0145, 0.5401, 0.6563], ["O", 0.6349, 0.5549, 0.8935], ["O", 0.7793, 0.0691, 0.7179], ["O", 0.1785, 0.848, 0.6547], ["Zr", 0.9544, 0.1489, 0.7527], ["O", 0.4975, 0.5063, 0.9642], ["O", 0.9268, 0.9562, 0.7709], ["O", 0.4945, 0.9829, 0.9627], ["O", 0.3314, 0.1511, 0.6589], ["O", 0.1674, 0.8636, 0.7848], ["O", 0.1625, 0.8676, 0.8413], ["O", 0.5017, 0.9781, 0.7098], ["O", 0.9863, 0.8139, 0.8967], ["Zr", 0.9947, 0.7051, 0.8102], ["O", 0.1036, 0.413, 0.8866], ["O", 0.8283, 0.1532, 0.6573], ["O", 0.3414, 0.1774, 0.7941], ["O", 0.424, 0.4553, 0.8384], ["O", 0.7958, 0.1378, 0.9047], ["O", 0.3224, 0.3712, 0.9115], ["O", 0.3206, 0.1134, 0.7202], ["O", 0.6088, 0.785, 0.7854], ["O", 0.3343, 0.1655, 0.9651], ["O", 0.1867, 0.8337, 0.9614], ["Y", 0.9968, 0.683, 0.9342], ["O", 0.6603, 0.7909, 0.7213], ["Zr", 0.3708, 0.8306, 0.9319], ["Zr", 0.79, 0.7316, 0.8693], ["Zr", 0.5639, 0.9069, 0.7485], ["O", 0.6486, 0.7727, 0.8446], ["O", 0.8941, 0.6272, 0.8531], ["O", 0.9217, 0.6392, 0.7657], ["O", 0.9808, 0.4855, 0.9613], ["Y", 0.4613, 0.6617, 0.6909], ["Y", 0.4466, 0.3224, 0.8766], ["O", 0.3265, 0.507, 0.7918], ["O", 0.8247, 0.1644, 0.9625], ["O", 0.5055, 0.0199, 0.6558]]}, "definitions": "The barrier for holes is the channel's valence edge less the insulator's, and that for electrons is the insulator's conduction edge less the channel's. By our own rule, the glass's valence edge passes over one filled level for every 20 anions, which in oxides usually puts it 0.2 to 0.7 eV under the highest, and with nitrogen can put it further. Its conduction edge passes over up to as many empty levels that are spread over fewer than ten atoms.", "notes_on_the_results": {"known_limit": "Against 12 measured cases on GaN and SiC, ten of this method's conduction edges were within about 0.8 eV, as often high as low. MgO's was about 3 eV too low, and that of an oxide of Al and Ti 1.5 eV too high. So a change in the barrier for electrons between insulators was no better than predicting none. "}, "run_times": ["r²SCAN and HSE06 on the channel's crystal (8 atoms): 8 s on 16 vCPUs (Intel Xeon).", "melt, quench and vibrations of the glass with PET-MAD, 6 runs (97 atoms): 1,928 to 1,986 s each on 4 vCPUs (AMD EPYC).", "r²SCAN relaxation of the glass in the DFT code, 6 runs (97 atoms): 87 to 364 s each on 16 vCPUs (AMD EPYC, Intel Xeon).", "levels of the glass in the DFT code, once with HSE06 and twice with dielectric-dependent PBE0, 6 runs (97 atoms): 186 to 723 s each on 16 vCPUs (AMD EPYC, Intel Xeon).", "melt and quench of the insulator on the channel with PET-MAD, 10 runs (274 atoms): 1,029 to 2,319 s each on 16 vCPUs (AMD EPYC, Intel Xeon).", "r²SCAN relaxation of the stack in the DFT code, 10 runs (370 atoms): 165 to 379 s each on 16 vCPUs (AMD EPYC, Intel Xeon)."]}